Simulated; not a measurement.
{"formula": "HgWO4", "space_group": "C2/c", "property": "lattice thermal conductivity", "of": {"temperature_K": 300}, "method": {"name": "the phonons' Boltzmann equation with three-phonon, four-phonon and isotope scattering, and wave-like tunnelling between branches, on forces from r²SCAN", "program": "The DFT code, phono3py 4.13 and FourPhonon 1.3, with our own scripts for the force constants", "known_error": "In our test of r²SCAN near 300 K on 44 crystals that are bonded in three dimensions, it lay typically 13% above single crystals' measured values and 50% above polycrystals', and one in ten was off by a factor of 2."}, "notes": ["The conductivity is a mean over directions, for the perfect lattice as it is at 0 K, whether or not that survives to this temperature.", "The force constants were fitted to the forces in 118 randomly displaced supercells, with Born charges found by perturbation theory with r²SCAN.", "The strongest bonds set the cubic forces' share, which says little of a loosely held atom.", "The carriers' medians are weighted by the heat that each mode carries, and that of the free path needn't be the product of the other two. These medians follow whichever modes still carry the heat, so more scattering can raise them.", "The carriers' speed along a direction is only its part that way, and the figures that name no direction are of the mean.", "Branches are counted from the lowest at each wavevector.", "The phonons' mesh has 810 wavevectors, and a listed mode's share of the heat is that of all its equivalent wavevectors together. The modes nearest Γ also stand for the longer waves that the mesh misses, so their shares, and those of the lowest frequencies, depend on the mesh. The four-phonon rates are sampled at random, so the lifetime and share of a mode that is scattered mostly that way can be far off.", "Tunnelling between branches is in the conductivity, and is left out of the shares of the heat and of the medians.", "Wavevectors q are in the reciprocal axes of the conventional cell.", "The values leave out spin–orbit coupling.", "The remaining notes are on the crystal's structure and ground state.", "The gap in r²SCAN is typically 20 to 30% too narrow, by our tests."], "structure": {"cell": {"a": 11.376, "b": 6.074, "c": 5.146, "beta": 112.59}, "sites": [["Hg", "4c", 0.25, 0.25, 0], ["W", "4e", 0, 0.1879, 0.25], ["O", "8f", 0.0962, 0.0918, 0.0301], ["O", "8f", 0.1152, 0.3649, 0.4734]], "relaxed_in": "r²SCAN", "starting_structure": "a measured one from the Crystallography Open Database"}, "values": {"conductivity_W_per_m_K": 3.0, "conductivity_by_axis_W_per_m_K": {"a": 4.4, "b": 1.6, "c": 3.7}, "principal_conductivities_W_per_m_K": [1.6, 2.6, 4.7], "isotopically_pure_conductivity_W_per_m_K": 3.0, "conductivity_in_100_nm_grains_W_per_m_K": 2.3, "conductivity_by_axis_within_one_100_nm_grain_W_per_m_K": {"a": 3.1, "b": 1.2, "c": 2.9}, "frequency_below_which_heat_is_carried_in_100_nm_grains_cm-1": {"50%": 59, "90%": 318}, "percent_of_heat_by_the_lowest_three_branches_in_100_nm_grains": 50, "lattice_thermal_diffusivity_mm2_per_s": 1.3, "isochoric_heat_capacity_MJ_per_m3_K": 2.31, "heat_carriers": {"median_free_path_nm": 18, "median_speed_km_per_s": 1.8, "median_lifetime_ps": 10, "percent_of_heat_capacity_that_carries_half_the_heat": 1.5}, "heat_carriers_along_the_best_direction": {"median_speed_km_per_s": 1.6, "median_lifetime_ps": 12, "percent_of_heat_capacity_that_carries_half_the_heat": 0.82}, "heat_carriers_along_the_worst_direction": {"median_speed_km_per_s": 1.1, "median_lifetime_ps": 11, "percent_of_heat_capacity_that_carries_half_the_heat": 0.65}, "frequency_below_which_heat_is_carried_cm-1": {"50%": 42, "90%": 272}, "percent_of_heat_by_frequency_cm-1": {"0 to 50": 57, "50 to 100": 21, "100 to 150": 6, "150 to 200": 4, "200 to 250": 2, "250 to 300": 2, "300 to 350": 2, "350 to 400": 0, "400 to 450": 0, "450 to 500": 1, "over 500": 5}, "percent_of_heat_by_branch": {"1": 16, "2": 24, "3": 21, "4": 4, "5": 3, "6": 5, "7 to 36": 26}, "modes_that_carry_the_most_heat": [{"branch": 3, "at": "q = (1/5, 0, 0)", "equivalent_wavevectors": 2, "frequency_cm-1": 32, "speed_km_per_s": 5.1, "lifetime_ps": 48, "percent_of_heat": 4.6}, {"branch": 3, "at": "q = (1/5, 0, −1/9)", "equivalent_wavevectors": 2, "frequency_cm-1": 38, "speed_km_per_s": 4.7, "lifetime_ps": 40, "percent_of_heat": 3.8}, {"branch": 3, "at": "q = (1/5, 1/9, 0)", "equivalent_wavevectors": 4, "frequency_cm-1": 36, "speed_km_per_s": 4.3, "lifetime_ps": 17, "percent_of_heat": 2.1}, {"branch": 3, "at": "q = (1/5, 1/9, −1/9)", "equivalent_wavevectors": 4, "frequency_cm-1": 42, "speed_km_per_s": 4.0, "lifetime_ps": 14, "percent_of_heat": 1.6}, {"branch": 3, "at": "q = (0, 1/9, 1/9)", "equivalent_wavevectors": 4, "frequency_cm-1": 33, "speed_km_per_s": 3.3, "lifetime_ps": 18, "percent_of_heat": 1.4}, {"branch": 2, "at": "q = (0, 1/9, 0)", "equivalent_wavevectors": 2, "frequency_cm-1": 13, "speed_km_per_s": 2.1, "lifetime_ps": 82, "percent_of_heat": 1.3}, {"branch": 2, "at": "q = (1/5, 1/9, 0)", "equivalent_wavevectors": 4, "frequency_cm-1": 18, "speed_km_per_s": 2.2, "lifetime_ps": 41, "percent_of_heat": 1.3}, {"branch": 1, "at": "q = (0, 0, 1/9)", "equivalent_wavevectors": 2, "frequency_cm-1": 13, "speed_km_per_s": 1.8, "lifetime_ps": 88, "percent_of_heat": 1.2}], "heat_capacity_weighted_anharmonic_linewidth_percent_of_frequency": 2.1, "cubic_forces_at_classical_thermal_displacements_percent_of_harmonic": 15, "four_phonon_percent_of_heat_carrying_phonons_scattering": 15, "tunnelling_percent_of_conductivity": 6}, "ground_state": {"method": "r²SCAN", "program": "dft", "energy_above_hull_meV_per_atom": 0, "magnetic_order": "none"}, "notes_on_the_results": {"notes": ["The direction of the lowest principal value lies along b.", "The conductivity would be 19% higher without four-phonon scattering, and unchanged in the relaxation-time approximation.", "Our own correction for the longest sound waves, which phono3py's mesh samples poorly, gives 12% of the conductivity.", "The grains' walls are taken to scatter every phonon. The conductivity in grains includes 0.18 W/(m K) of tunnelling, which was calculated again with the walls' scattering added to the modes' widths. The values by axis within one grain include tunnelling.", "Tunnelling isn't calculated again for the mean values without four-phonon scattering and with one isotope of each element, but is held at 0.18 W/(m K).", "By the fitted force constants, the lowest optical mode at Γ is 58 cm⁻¹, with 80% of its kinetic energy on Hg and 15% on W; and the lowest mode of the waves that double the cell, at the zone-boundary point q = (1, 0, 0), is 33 cm⁻¹, with 85% of its kinetic energy on Hg. Under 40 cm⁻¹ the fit can be off by tens of cm⁻¹, and can hide a weak instability. A mode can be low because its atoms are heavy, so these shares needn't show which atom is held most loosely.", "A separate calculation of its harmonic spectrum, by frozen waves, found no imaginary mode at its own wavevectors."]}, "run_times": {"this_property": ["Drawing of randomly displaced supercells: 2 s on 4 vCPUs (Intel Xeon).", "r²SCAN single point, 98 runs: from 8 s (36 atoms, 4 k-points) to 26 s (36 atoms, 12 k-points) on 4 vCPUs (AMD EPYC), summing to 30 min.", "r²SCAN single point, 24 runs: from 6 s (36 atoms, 18 k-points) to 16 s (60 atoms, 12 k-points) on 16 vCPUs (AMD EPYC), summing to 4.2 min.", "r²SCAN DFPT permittivity and Born charges with their ground state (12 atoms, 60 k-points, further k-points of its own for the field's response): 14 s on 16 vCPUs (AMD EPYC).", "phono3py and FourPhonon, phonon Boltzmann transport with three-phonon scattering and randomly sampled four-phonon processes, after a fit of force constants to given forces (12 atoms, 810 three-phonon q-points): 6.1 min on 16 vCPUs (AMD EPYC).", "Together these used 4.8 vCPU-hours."]}}